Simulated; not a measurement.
{"formula": "Fe2CoZn", "space_group": "P4/mmm", "property": "electric field gradients and quadrupole couplings", "method": {"name": "r²SCAN", "program": "dft", "known_error": "In our tests on 74 crystals, none a known magnet or with a U, 83 quadrupole couplings lay typically 10% from the measured ones, but small ones can be far off, and in four salts with nearly degenerate d orbitals Fe's Mössbauer splittings were mostly 1.6 to 3 times too large."}, "notes": ["The gradients are for atoms at rest. Vzz is the tensor's principal value of largest size. A coupling is the size of eQVzz/h, for the isotope's tabulated quadrupole moment Q (Stone, IAEA, INDC(NDS)-0833, 2021).", "The gradients are those of the magnetic state, whose order, uneven filling of the orbitals or slight distortion can give a site a gradient or an asymmetry that the structure's symmetry forbids. Where it makes a site's atoms differ, the largest is given. An NQR line leaves out the hyperfine field of that order, which would split it.", "The remaining notes are on the crystal's structure and ground state.", "r²SCAN puts the magnetic metals Cr, Fe and Co too low in energy beside many of their compounds, so one that has been made can seem unstable, most of all where that element is among its competing phases.", "r²SCAN can give a metal moments that are too large, or that the real one lacks, and can choose the wrong order."], "caution": "Some of these results are doubtful; see the notes after them.", "structure": {"cell": {"a": 3.656, "c": 3.544}, "sites": [["Fe", "2e", 0, 0.5, 0.5], ["Co", "1a", 0, 0, 0], ["Zn", "1c", 0.5, 0.5, 0]], "relaxed_in": "r²SCAN", "starting_structure": "a calculated one from the Alexandria database"}, "values": {"sites": {"Fe": {"Vzz_1e21_V_per_m2": -4.53, "asymmetry": 0.66}, "Co": {"Vzz_1e21_V_per_m2": -1.02, "asymmetry": 0.0, "Vzz_axis": "along c", "isotope": "59Co", "quadrupole_coupling_size_MHz": 10.4, "highest_NQR_line_MHz": 2.22}, "Zn": {"Vzz_1e21_V_per_m2": -0.04, "asymmetry": 0.0, "isotope": "67Zn", "quadrupole_coupling_size_MHz": 0.118, "highest_NQR_line_MHz": 0.035}}}, "ground_state": {"method": "r²SCAN", "program": "dft", "energy_above_hull_meV_per_atom": 88, "magnetic_order": "ferromagnetic"}, "notes_on_the_results": {"notes": ["By Löwdin's projections, Co's d orbitals hold 7.82 electrons, and dxy + dx²−y² − (dxz + dyz)/2 − dz² is +0.07, with z along the axis of Vzz. These counts move charge from anions to cations, so they compare only between sites with like neighbours, and to about 0.03 electron. A positive imbalance makes Vzz more positive, but uneven p orbitals, which aren't counted, often outweigh it.", "At Fe and Zn, a coarser mesh of k-points may change the gradient by up to a quarter, or by 0.04 × 10²¹ V/m² where it is small."]}, "run_times": {"this_property": ["r²SCAN single point with electric field gradients, 2 runs (4 atoms, spin-polarised): 36 s (7,744 k-points) and 72 s (21,296 k-points) on 16 vCPUs.", "r²SCAN single point (4 atoms, 4,212 k-points, spin-polarised): 2.2 min on 4 vCPUs (Intel Xeon).", "Together these used 38 vCPU-minutes."]}}